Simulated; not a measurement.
{"formula": "VMnGa2", "space_group": "P4/mmm", "property": "relaxed structure and formation energy", "method": {"name": "r²SCAN", "program": "dft", "known_error": "On magnetic metals in our tests, it missed measured formation enthalpies by 0.08 eV per atom and volumes by 2% on average. Its competing phases and elements may have used any of our builds. Put on one zero, their energies agreed within 0.13 meV per atom in nine of ten, but about one magnetic run in fifty ended in another state."}, "notes": ["A learned potential took the relaxation's first steps, and DFT finished it. No distortion of lower symmetry was looked for, except any that an order of spins or orbitals brings, so the crystal may be unstable against one.", "The hull is built from a list of measured and predicted phases of these elements, in the same method. Most of those were relaxed by a learned potential and then loosely by DFT, which in a few left the potential's cell as it was.", "In our tests the cohesive energies of 22 transition metals missed by 0.4 eV per atom on average, and a compound carries its elements' errors in proportion.", "The states at the Fermi level are averaged over about 0.1 eV.", "The formation energy is relative to bcc V, antiferromagnetic δ-Mn (lower in r²SCAN than its usual form) and α-Ga.", "Our list of phases has no other structure of this formula, so none was compared.", "r²SCAN can give a metal moments that are too large, or that the real one lacks, and can choose the wrong order."], "values": {"formation_energy_eV_per_atom": -0.249, "energy_above_hull_meV_per_atom": 54, "cohesive_energy_eV_per_atom": 3.64, "band_gap_eV": 0.0, "states_at_fermi_level_per_eV_per_atom": 0.35, "unenhanced_sommerfeld_coefficient_mJ_per_K2_per_mol_of_atoms": 0.83, "density_g_per_cm3": 7.36, "volume_Å3_per_atom": 13.84, "magnetic_order": "antiferromagnetic", "kind_of_order_is_decided_in_this_method": true, "net_moment_μB_per_formula_unit": 0.0, "dimensions_of_bonding": 3, "is_polar": false, "nearest_neighbours_Å": {"Ga–Ga": 2.68, "Mn–Mn": 2.68, "V–V": 2.68}, "neighbours": {"V": "4 V at 2.68 Å and 8 Ga at 2.71 Å [cuboctahedron]", "Mn": "4 Mn at 2.68 Å and 8 Ga at 2.70 Å [cuboctahedron]", "Ga": "4 Ga at 2.68 Å, 4 Mn at 2.70 Å and 4 V at 2.71 Å [cuboctahedron]"}, "shortest_distances_of_other_pairs_Å": {"V–Mn": 3.86}, "lowest_mixture_of_other_formulas": [{"formula": "V2Ga5", "space_group": "P4/mbm", "share_of_atoms": 0.5, "formation_energy_eV_per_atom": -0.305, "structure_is_from": "the Materials Project"}, {"formula": "Mn2VGa", "space_group": "Fm-3m", "share_of_atoms": 0.429, "formation_energy_eV_per_atom": -0.311, "structure_is_from": "the Materials Project"}, {"formula": "MnGa", "space_group": "P4/mmm", "share_of_atoms": 0.071, "formation_energy_eV_per_atom": -0.236, "structure_is_from": "the Materials Project"}], "energy_above_that_mixture_meV_per_atom": 54}, "structure": {"cell": {"a": 2.678, "c": 7.718}, "sites": [["V", "1a", 0, 0, 0], ["Mn", "1b", 0, 0, 0.5], ["Ga", "2h", 0.5, 0.5, 0.2511]], "relaxed_in": "r²SCAN", "before_relaxation": {"source": "a calculated one from the Alexandria database", "space_group": "P4/mmm", "cell": {"a": 2.691, "c": 7.662}, "sites": [["V", "1a", 0, 0, 0], ["Mn", "1b", 0, 0, 0.5], ["Ga", "2h", 0.5, 0.5, 0.2562]]}}, "run_times": {"relaxation_and_ground_state": ["The learned potential PET-OMat, first guess at the structure, which DFT may not use (4 atoms): 10 s on 4 vCPUs (AMD EPYC).", "r²SCAN single point, 13 runs (spin-polarised): from 5 s (4 atoms, 144 k-points) to 27 s (16 atoms, 162 k-points, light settings) on 4 vCPUs (Intel Xeon), summing to 2.4 min.", "r²SCAN single point, 5 runs (spin-polarised): from 11 s (16 atoms, 150 k-points, light settings) to 21 s (8 atoms, 1,944 k-points) on 16 vCPUs, summing to 79 s.", "r²SCAN relaxation (4 atoms, 726 k-points, spin-polarised, 6 steps): 16 s on 4 vCPUs (Intel Xeon).", "r²SCAN relaxation, 3 runs (spin-polarised): from 13 s (8 atoms, 336 k-points, 6 steps) to 27 s (4 atoms, 3,888 k-points, 5 steps) on 16 vCPUs, summing to 59 s.", "r²SCAN single point with band energies (8 atoms, 1,944 k-points, bands at 198 k-points, spin-polarised): 31 s on 16 vCPUs (Intel Xeon).", "Together these used 56 vCPU-minutes."]}}